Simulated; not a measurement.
{"title": "Solution and diffusion of O in amorphous Ta₃₉Al₁₄N₄₇", "host": "amorphous Ta₃₉Al₁₄N₄₇", "guest": "O", "method": "Plane-wave PAW DFT in VASP 6.6.1, as means over periodic cells of 100 to 120 atoms that learned potentials quenched. The learned potential PET-MAD-S 1.6 mapped the guest's sites and hops. r²SCAN chose among them, and relaxed the lowest site and the highest saddle. PBEsol and RPBE are single points on those structures, scaled to their own volumes of the host, and may themselves prefer others. The searches, relaxations and vibrations used 400 eV, the k-point (¼, ¼, ¼), Gaussian smearing of 0.15 eV and, for most elements, cheaper PAW files. The final single points used 500 eV, a shifted 2×2×2 mesh and smearing of 0.1 eV, extrapolated to none, with the files N_GW_new, O_GW_new, Al, Ta_pv. Atoms were moved without spin. r²SCAN's final run was repeated from starting moments for the glass alone, and for another structure if that or a rough test of its own gained over 0.01 eV. The lower counts, and the other methods have no spin. r²SCAN favours moments, so a few μB in a cell needn't mean that the real glass is magnetic. The potential's own forces on the glass alone were subtracted from it, and we added weak springs against the glass's rearrangements, which it puts too low. Sites and tops were ranked by DFT's single points, less the potential's estimate of their further relaxation, and it also chose the steps of DFT's relaxations. The highest saddle was converged on DFT's forces, has a negative curvature along its mode, and was relaxed to both sides. The energies of the other sites and tops are r²SCAN's single points at structures that the potential relaxed, and so are too high, and can lie over the converged saddle. The chain's neighbours and jumps are all the potential's, and its sample of places is spread evenly over the potential's ranking.", "lab_check": "This sort of case hasn't been checked against measurements. For H in metallic glasses, the same calculation mostly gave barriers that were too high, by 30 to 80%, and too low a D.", "known_errors": "Six cells with H, O or F were repeated in r²SCAN in four ways: on a 3×3×3 mesh, at 600 eV with more exact PAW files, relaxed on the final settings, and in a second program (our DFT code). The activation energy of diffusion moved by at most 0.08 eV or 6%, and the solution energy by at most 0.03 eV or 14% for H, and 0.11 eV or 3% for O and F. The search can err by more. A harder map, from another seed, changed neither energy in three cells with H. In six with O or F it left the solution energy alone, and changed the activation energy by −7 to +3%, or once by −13% through a fall of the glass's own. In three with Cl it moved the solution energy by −0.9 to +0.2 eV (up to 70%), and the activation energy by −8 to +39%. Relaxing four more sites in DFT gave a lower total energy in 2 of 12 cells with O or F, by 8 and 24% of the activation energy, perhaps through falls of the glass's own. No other guest had these tests. They came before a further search, with the guest in each host atom's place, which a cell names if it had it. Between the cells of one glass, the activation energy of diffusion has a standard deviation of about 15%. The solution energy's is 0.06 eV for H in alloys and 0.2 eV in nitrides and carbides (of a typical 0.4 eV), 0.2 to 0.3 eV for N, O and F (about 10%), 0.3 to 0.4 eV for B, C and Cl (35 to 50%), and 0.2, 0.45 and 0.7 eV for He, S and Ar (about 20%). Br's is 0.7 eV, as large as its typical value. A smaller difference between two hosts may be chance.", "the_host": {"cells": "3 periodic cells with no surface, chosen from four or five for a low energy and no strong Bragg peak, though so small a cell can be partly ordered or demixed. Learned potentials quenched them from the melt (NEP89, under 1 GPa, at about 500 and 600 K/ps; PET-MAD-S 1.6 at about 200 K/ps), with springs to keep hot anions from pairing. The learned PET-MAD-S 1.6 annealed each briefly and kept whichever of 430 or more local disturbances, swaps of unlike atoms among them, lowered it, and r²SCAN relaxed it to about zero stress, in our DFT code, which also gave its density and modulus. Such a glass can still settle further, and a deposited film can be more porous, less pure or crystalline.", "atoms_in_a_cell": {"Al": 16, "N": 52, "Ta": 44}, "density_g_cm3": 11.05, "rough_bulk_modulus_GPa": 220.0}, "definitions": "The guest is one added, neutral atom in a cell of fixed size. No atom is taken out, so a slow reaction with the film could end lower. Its solution energy is that of the lowest site found, over the glass and one atom's share of triplet O₂ gas, in the same method. The activation energy of permeation is that of the highest saddle on the lowest chain of hops found that repeats without end, in whichever direction is easiest, from the same zero, and can be negative. That of diffusion is the difference of the two. Both are for a dilute guest that has found the lowest site, with no pores, surfaces or other guests, and none of the three includes vibrations. A chain restores the glass once in each period, so any easier way that leaves it changed, as by trading places with its atoms, is missed. Sites at which the potential shows that the glass has had a fall of its own aren't used. Where DFT still finds that the glass's moves at the site or the saddle lower it without the guest, that energy counts from the lower glass. The guest's own damage can hide such a fall, and none is taken out of the total energies of the chain and the other places. Vibrations are the guest's own, harmonic, with the host held, and at the saddle the two highest count. All three can be real there, since the unstable mode also moves the host. A zero-point term is to be added to its energy. D can be off by several orders of magnitude, and by most when cold. It's the chain's mean squared jump times the quantum harmonic rate from the lowest site over the highest saddle, with no tunnelling, no other sites filled and no other saddles. Its mean over the cells is geometric. A partial volume comes from the rise in pressure and the host's rough bulk modulus, and so does the estimated change at a relaxed volume, which isn't included in any value. Neighbours are at most 15% farther than the nearest atom, or 28% once each distance is divided by the sum of the two covalent radii. atoms_near gives the x, y and z from the guest, in Å, of the atoms within 3.4 Å. Charges are Bader's.", "means_over_the_cells": {"solution_energy_eV": {"r²SCAN": -4.72, "PBEsol": -4.47, "RPBE": -3.98}, "activation_energy_of_permeation_eV": {"r²SCAN": -2.06, "PBEsol": -2.12, "RPBE": -1.54}, "activation_energy_of_diffusion_eV": {"r²SCAN": 2.66, "PBEsol": 2.36, "RPBE": 2.44}, "zero-point_terms_eV": {"r²SCAN": {"solution_energy": 0.05, "activation_energy_of_permeation": 0.02, "activation_energy_of_diffusion": -0.03}}, "log10_of_D_in_m²_per_s": {"25 °C": {"r²SCAN": -51.3, "PBEsol": -46.2, "RPBE": -47.6, "spread": 5.1}, "100 °C": {"r²SCAN": -42.3, "PBEsol": -38.2, "RPBE": -39.3, "spread": 4.1}, "400 °C": {"r²SCAN": -26.3, "PBEsol": -24.1, "RPBE": -24.7, "spread": 2.3}}, "log10_of_the_ideal_gas's_pressure_in_bar_that_half_fills_the_lowest_site": {"25 °C": {"r²SCAN": -149.0, "PBEsol": -140.8, "RPBE": -124.1, "spread": 24.9}, "100 °C": {"r²SCAN": -117.1, "PBEsol": -110.5, "RPBE": -97.2, "spread": 19.9}, "400 °C": {"r²SCAN": -60.6, "PBEsol": -57.0, "RPBE": -49.6, "spread": 11.1}}}, "methods_agree_on_the_sign_of": {"solution_energy": true, "activation_energy_of_permeation": true}, "methods'_spread_as_a_%_of_the_activation_energy_of_diffusion": 11, "by_cell": {"cell 1": {"search": "On the potential, 220 starts, 100 shakes of the lower sites and 439 rough paths gave sites at 134 places over 1 Å apart, and 71 saddles. No saddles were found to join 18 of the paths that were refined, which count by their highest points. In its further search for the lowest site, 1386 starts had the guest in a host atom's place, and that atom in a hole beside it.", "solution_energy_eV": {"r²SCAN": -4.84, "PBEsol": -4.38, "RPBE": -4.04}, "activation_energy_of_permeation_eV": {"r²SCAN": -1.57, "PBEsol": -1.64, "RPBE": -1.02}, "activation_energy_of_diffusion_eV": {"r²SCAN": 3.27, "PBEsol": 2.74, "RPBE": 3.02}, "r²SCAN": {"lowest_site": {"neighbours_Å": "Al 1.74, Ta 2.12, Ta 2.16", "charge_e": -1.44, "cell's_moment_μB": {"with_the_guest": 0.0, "glass_alone": 0.0}, "wavenumbers_per_cm": "333, 469, 651", "partial_volume_Å³": 7.6, "estimated_change_at_a_relaxed_volume_eV": -0.04, "host's_largest_move_Å": "N 1.88", "without_the_guest": "the glass relaxes to another state, at +0.30 eV on the searches' settings", "atoms_near": "Al -0.21 0.91 1.47; Ta 1.38 -1.53 0.51; Ta -0.30 1.52 -1.51; N 1.93 -0.95 -1.27; N 1.23 0.06 2.36; N 1.54 2.20 -0.62; N -0.19 -2.57 1.05; N -2.30 1.34 -0.90; N -1.74 0.18 2.27; N -0.41 2.68 1.01; N -2.76 -1.27 0.24; Al -1.18 -1.69 2.33; Ta 2.72 0.90 -1.46; Ta 0.72 -0.94 -2.99; N -0.27 -2.48 -2.04; Ta -1.69 -2.84 -0.47; Ta -3.19 0.73 0.76"}, "highest_saddle": {"neighbours_Å": "Ta 2.01, Ta 2.03, Ta 2.11, Ta 2.45", "charge_e": -1.33, "cell's_moment_μB": {"with_the_guest": 0.0, "glass_alone": 0.0}, "wavenumbers_per_cm": "187i, 420, 729", "partial_volume_Å³": 7.5, "estimated_change_at_a_relaxed_volume_eV": -0.04, "host's_largest_move_Å": "Ta 0.47", "without_the_guest": "the glass relaxes back", "atoms_near": "Ta 0.96 -0.49 -1.69; Ta -1.27 -0.51 1.51; Ta 0.07 2.09 -0.34; Ta 2.19 0.32 1.06; Ta -2.14 -0.08 -1.47; N -1.35 1.89 1.22; N 0.78 -0.27 2.54; N 1.36 2.15 1.28; Al -1.26 -2.51 -0.72; N -0.65 -2.59 1.17; Ta 1.47 -2.55 0.13; N -3.06 -0.08 0.53; Ta 0.02 1.77 2.87"}, "total_energies_over_the_lowest_site's_on_the_searches'_settings_eV": {"an_even_sample_of_the_places": [["4 Ta", 1.46], ["1 Al, 3 Ta", 1.71], ["5 Ta", 1.83], ["1 Al, 2 Ta", 2.56], ["4 Ta", 2.62], ["4 Ta", 2.47], ["4 Ta", 3.39], ["4 Ta", 3.88], ["1 Al, 1 N, 3 Ta", 5.21], ["2 Al, 1 N, 1 Ta", 6.49]], "one_period_of_the_chain": [{"from": "5 Ta", "site_eV": 2.48, "jump_Å": 2.1, "through": "3 Ta", "converged_saddle_eV": 3.13}, {"from": "4 Ta", "site_eV": 2.09, "jump_Å": 0.7, "through": "5 Ta", "top_eV": 2.54}, {"from": "4 Ta", "site_eV": 2.5, "jump_Å": 1.6, "through": "1 Al, 3 Ta", "top_eV": 3.17}, {"from": "1 Al, 3 Ta", "site_eV": 1.54, "jump_Å": 1.3, "saddle": "none on the potential"}, {"from": "1 Al, 3 Ta", "site_eV": 0.49, "jump_Å": 2.1, "through": "5 Ta", "top_eV": 2.69}, {"from": "5 Ta", "site_eV": 1.12, "jump_Å": 1.9, "through": "4 Ta", "top_eV": 2.66}, {"from": "4 Ta", "site_eV": 1.59, "jump_Å": 2.3, "through": "2 Ta", "top_eV": 3.12}, {"from": "5 Ta", "site_eV": 0.9, "jump_Å": 1.0, "through": "5 Ta", "top_eV": 1.45}, {"from": "4 Ta", "site_eV": 1.2, "jump_Å": 2.3, "through": "3 Ta", "top_eV": 3.3}, {"from": "4 Ta", "site_eV": 2.39, "jump_Å": 0.2, "through": "4 Ta", "top_eV": 2.44}]}}}, "cell 2": {"search": "On the potential, 220 starts, 100 shakes of the lower sites and 333 rough paths gave sites at 113 places over 1 Å apart, and 31 saddles. No saddles were found to join 11 of the paths that were refined, which count by their highest points. In its further search for the lowest site, 1368 starts had the guest in a host atom's place, and that atom in a hole beside it.", "solution_energy_eV": {"r²SCAN": -4.6, "PBEsol": -4.51, "RPBE": -3.92}, "activation_energy_of_permeation_eV": {"r²SCAN": -2.36, "PBEsol": -2.5, "RPBE": -1.85}, "activation_energy_of_diffusion_eV": {"r²SCAN": 2.23, "PBEsol": 2.02, "RPBE": 2.07}, "r²SCAN": {"lowest_site": {"neighbours_Å": "Al 1.78, Al 1.81, Ta 2.18, Ta 2.29", "charge_e": -1.6, "cell's_moment_μB": {"with_the_guest": 0.0, "glass_alone": 0.0}, "wavenumbers_per_cm": "400, 476, 662", "partial_volume_Å³": 5.0, "estimated_change_at_a_relaxed_volume_eV": -0.02, "host's_largest_move_Å": "N 2.48", "without_the_guest": "the glass relaxes to another state, at +0.52 eV on the searches' settings", "atoms_near": "Al 1.27 -1.03 -0.72; Al 0.32 1.59 0.79; Ta -0.77 -1.25 1.61; Ta -0.85 0.97 -1.89; N -0.02 0.43 2.54; N 0.68 -0.52 -2.46; N -0.19 2.72 -0.69; N -2.00 -0.83 -1.90; N 2.15 1.51 1.38; N 1.12 -2.09 1.79; N 3.04 -0.89 -0.33; N -1.17 -3.01 0.35; N -3.02 -0.62 1.05; N 1.23 -2.86 -1.20; N -2.71 1.62 -1.12"}, "highest_saddle": {"neighbours_Å": "Ta 2.01, Ta 2.04, Al 2.19", "charge_e": -1.33, "cell's_moment_μB": {"with_the_guest": 0.0, "glass_alone": 0.0}, "wavenumbers_per_cm": "168, 322, 678", "partial_volume_Å³": 2.1, "estimated_change_at_a_relaxed_volume_eV": 0.0, "host's_largest_move_Å": "N 1.09", "without_the_guest": "the glass relaxes to another state, at +0.75 eV on the searches' settings", "atoms_near": "Ta 0.64 1.72 -0.83; Ta -1.17 -0.98 1.34; Al -0.42 -1.34 -1.68; N -0.29 -2.40 0.00; N 0.29 0.37 -2.44; N -0.60 2.36 0.87; N 2.17 1.45 0.81; N -2.70 -0.43 -0.04; Ta 0.65 1.50 2.21; N 0.19 -0.34 2.84; Ta -2.42 1.72 -0.02; N -1.26 2.26 -1.62; N 2.76 -1.32 -0.85; Al 3.31 0.30 -0.21; Ta 1.97 -2.70 0.50"}, "total_energies_over_the_lowest_site's_on_the_searches'_settings_eV": {"an_even_sample_of_the_places": [["3 Ta", 0.74], ["1 Al, 2 Ta", 0.84], ["4 Ta", 0.88], ["2 Al, 2 Ta", 1.67], ["3 Ta", 1.57], ["4 Ta", 2.27], ["4 Ta", 2.67], ["1 Al, 3 Ta", 2.63], ["1 N, 3 Ta", 5.41], ["1 N, 3 Ta", 6.19]], "one_period_of_the_chain": [{"from": "1 Al, 2 Ta", "site_eV": 2.71, "jump_Å": 1.3, "through": "1 Al, 2 Ta", "converged_saddle_eV": 2.32}, {"from": "3 Ta", "site_eV": 2.06, "jump_Å": 1.6, "through": "4 Ta", "top_eV": 2.53}, {"from": "4 Ta", "site_eV": 0.86, "jump_Å": 1.9, "through": "2 Ta", "top_eV": 1.65}, {"from": "1 Al, 4 Ta", "site_eV": 0.61, "jump_Å": 2.6, "through": "4 Ta", "converged_saddle_eV": 2.24}, {"from": "5 Ta", "site_eV": 2.03, "jump_Å": 0.8, "through": "1 Al, 5 Ta", "top_eV": 2.31}, {"from": "1 Al, 4 Ta", "site_eV": 1.9, "jump_Å": 1.8, "through": "1 Al, 4 Ta", "top_eV": 2.42}, {"from": "1 Al, 4 Ta", "site_eV": 0.97, "jump_Å": 2.1, "through": "5 Ta", "converged_saddle_eV": 1.97}, {"from": "4 Ta", "site_eV": 2.29, "jump_Å": 1.2, "through": "1 N, 4 Ta", "top_eV": 2.3}, {"from": "2 Al, 3 Ta", "site_eV": 0.82, "jump_Å": 2.4, "through": "1 Al, 3 Ta", "rough_path's_top_eV": 2.04}, {"from": "2 Al, 2 Ta", "site_eV": 1.22, "jump_Å": 1.0, "through": "1 Al, 2 Ta", "top_eV": 1.5}, {"from": "1 Al, 3 Ta", "site_eV": 1.18, "jump_Å": 3.0, "through": "2 Al, 2 Ta", "rough_path's_top_eV": 1.97}, {"from": "4 Ta", "site_eV": 1.19, "jump_Å": 1.0, "through": "4 Ta", "top_eV": 1.8}, {"from": "4 Ta", "site_eV": 1.84, "jump_Å": 1.7, "through": "1 Al, 2 Ta", "top_eV": 2.24}, {"from": "1 Al, 2 Ta", "site_eV": 1.03, "jump_Å": 2.8, "through": "1 Al, 1 Ta", "rough_path's_top_eV": 2.52}, {"from": "2 Al, 2 Ta", "site_eV": 0.74, "jump_Å": 0.0, "through": "2 Al, 2 Ta", "top_eV": 0.75}, {"from": "2 Al, 2 Ta", "site_eV": 0.73, "jump_Å": 0.3, "saddle": "none on the potential"}, {"from": "1 Al, 2 Ta", "site_eV": 0.9, "jump_Å": 0.8, "saddle": "none on the potential"}, {"from": "1 Al, 2 Ta", "site_eV": 0.77, "jump_Å": 1.0, "through": "2 Al, 1 Ta", "top_eV": 1.0}, {"from": "1 Al, 2 Ta", "site_eV": 1.18, "jump_Å": 0.1, "through": "1 Al, 2 Ta", "top_eV": 1.17}, {"from": "1 Al, 2 Ta", "site_eV": 1.05, "jump_Å": 2.4, "through": "1 Al, 2 Ta", "top_eV": 2.1}, {"from": "2 Al, 2 Ta", "site_eV": 1.03, "jump_Å": 2.1, "through": "1 Al, 1 Ta", "top_eV": 2.41}, {"from": "2 Al, 1 Ta", "site_eV": 1.34, "jump_Å": 1.9, "through": "2 Al, 2 Ta", "top_eV": 1.9}, {"from": "2 Al, 1 Ta", "site_eV": 0.69, "jump_Å": 2.0, "through": "1 Al, 1 Ta", "converged_saddle_eV": 2.25}, {"from": "1 Al, 3 Ta", "site_eV": 1.82, "jump_Å": 1.3, "through": "1 Al, 2 Ta", "converged_saddle_eV": 2.22}]}}}, "cell 3": {"search": "On the potential, 220 starts, 100 shakes of the lower sites and 438 rough paths gave sites at 112 places over 1 Å apart, and 44 saddles. No saddles were found to join 5 of the paths that were refined, which count by their highest points. In its further search for the lowest site, 1374 starts had the guest in a host atom's place, and that atom in a hole beside it.", "solution_energy_eV": {"r²SCAN": -4.72, "PBEsol": -4.53, "RPBE": -3.98}, "activation_energy_of_permeation_eV": {"PBEsol": -2.21, "RPBE": -1.74}, "activation_energy_of_diffusion_eV": {"r²SCAN": 2.48, "PBEsol": 2.32, "RPBE": 2.23}, "r²SCAN": {"lowest_site": {"neighbours_Å": "Al 1.82, Ta 2.08, Ta 2.15, Ta 2.17", "charge_e": -1.39, "cell's_moment_μB": {"with_the_guest": 0.0, "glass_alone": 0.0}, "wavenumbers_per_cm": "408, 554, 682", "partial_volume_Å³": 4.0, "estimated_change_at_a_relaxed_volume_eV": -0.04, "host's_largest_move_Å": "N 2.61", "without_the_guest": "the glass relaxes to another state, at -0.33 eV on the searches' settings", "atoms_near": "Al -1.63 -0.21 0.77; Ta -0.20 1.02 -1.80; Ta 0.80 -1.56 -1.24; Ta 1.79 1.18 0.33; N 1.83 0.25 -1.54; N 1.60 -0.26 1.92; N -2.17 0.38 -1.24; N 0.53 2.34 1.42; N -1.39 -1.98 1.50; N -1.40 0.95 2.30; N -1.09 -2.38 -1.18; N 1.12 2.76 -1.20; Ta 0.47 -2.06 2.55; N 1.64 -2.78 0.73; Ta 0.54 0.97 3.13"}, "highest_saddle": {"neighbours_Å": "Al 1.90, Al 1.94, Ta 1.99", "charge_e": -1.45, "cell's_moment_μB": {"with_the_guest": 0.0, "glass_alone": 0.0}, "wavenumbers_per_cm": "231, 525, 596", "partial_volume_Å³": 5.4, "estimated_change_at_a_relaxed_volume_eV": -0.03, "host's_largest_move_Å": "N 0.62", "without_the_guest": "the glass relaxes back"}, "total_energies_over_the_lowest_site's_on_the_searches'_settings_eV": {"an_even_sample_of_the_places": [["2 Al, 2 Ta", 0.99], ["1 Al, 4 Ta", 1.9], ["1 Al, 3 Ta", 1.94], ["2 Al, 2 Ta", 1.64], ["1 N, 4 Ta", 2.34], ["1 Al, 3 Ta", 2.71], ["4 Ta", 2.64], ["1 N, 3 Ta", 4.81], ["1 N, 3 Ta", 5.51], ["1 N, 3 Ta", 6.39]], "one_period_of_the_chain": [{"from": "1 Al, 3 Ta", "site_eV": 2.71, "jump_Å": 2.7, "through": "2 Al, 1 Ta", "converged_saddle_eV": 2.83}, {"from": "1 Al, 2 Ta", "site_eV": 1.51, "jump_Å": 1.7, "through": "1 Ta", "top_eV": 2.66}, {"from": "1 Al, 1 Ta", "site_eV": 2.55, "jump_Å": 2.2, "through": "2 Al, 1 Ta", "rough_path's_top_eV": 3.17}, {"from": "1 Al, 2 Ta", "site_eV": 2.66, "jump_Å": 1.1, "through": "1 Al, 2 Ta", "top_eV": 2.63}, {"from": "1 Al, 3 Ta", "site_eV": 2.2, "jump_Å": 0.3, "through": "1 Al, 3 Ta", "top_eV": 2.54}, {"from": "1 Al, 3 Ta", "site_eV": 2.2, "jump_Å": 1.0, "through": "3 Ta", "top_eV": 2.54}, {"from": "4 Ta", "site_eV": 2.6, "jump_Å": 0.5, "through": "4 Ta", "top_eV": 2.88}, {"from": "4 Ta", "site_eV": 2.84, "jump_Å": 1.3, "through": "3 Ta", "top_eV": 2.82}, {"from": "1 N, 4 Ta", "site_eV": 2.2, "jump_Å": 0.9, "through": "1 Al, 3 Ta", "top_eV": 2.39}, {"from": "1 Al, 3 Ta", "site_eV": 2.38, "jump_Å": 1.8, "through": "1 Al, 2 Ta", "top_eV": 2.47}, {"from": "3 Al, 2 Ta", "site_eV": 2.12, "jump_Å": 0.7, "through": "2 Al, 2 Ta", "rough_path's_top_eV": 2.3}, {"from": "2 Al, 2 Ta", "site_eV": 1.69, "jump_Å": 1.5, "through": "2 Al, 1 Ta", "top_eV": 1.93}, {"from": "1 Al, 3 Ta", "site_eV": 1.09, "jump_Å": 2.7, "through": "2 Ta", "converged_saddle_eV": 2.43}, {"from": "3 Ta", "site_eV": 2.87, "jump_Å": 0.6, "through": "3 Ta", "top_eV": 2.82}, {"from": "1 Al, 3 Ta", "site_eV": 2.45, "jump_Å": 1.3, "through": "2 Al, 3 Ta", "rough_path's_top_eV": 2.92}]}}}}, "doubts": ["Some of these results are doubtful; see the notes after them."], "notes_on_the_results": {"doubts": ["In cell 1, at the lowest site one of the host's N atoms has moved 1.9 Å, to another place. The search can miss lower sites of that sort, and the way to this one wasn't calculated.", "In cell 1, a hop that seemed lower was passed over, as DFT's runs on it didn't converge, so a lower chain may be missed.", "In cell 2, at the lowest site one of the host's N atoms has moved 2.5 Å, to another place. The search can miss lower sites of that sort, and the way to this one wasn't calculated.", "In cell 3, some or all of the glass's moves at the lowest site lead, without the guest, to a state 0.39 eV lower in r²SCAN. That energy counts from the lower glass, and the values that rest on it are unsure by as much.", "In cell 3, at the lowest site one of the host's N atoms has moved 2.6 Å, to another place. The search can miss lower sites of that sort, and the way to this one wasn't calculated."]}, "run_times": ["r²SCAN relaxation of the glass alone, in VASP, 3 runs (112 atoms): 395 to 501 s each on 16 vCPUs (AMD EPYC).", "a map of the guest's sites and hops on the learned potential PET-MAD-S 1.6, 3 runs (113 atoms): 3,210 to 3,778 s each on 32 vCPUs (AMD EPYC, Intel Xeon).", "r²SCAN single points, relaxations and vibrations at the guest's sites, in VASP, 6 runs (113 atoms): 462 to 2,167 s each on 32 vCPUs (AMD EPYC, Intel Xeon).", "final r²SCAN single point without spin, in VASP, 11 runs (112 to 113 atoms): 608 to 1,086 s each on 32 vCPUs (AMD EPYC, Intel Xeon).", "final r²SCAN single point with spin, in VASP, 3 runs (112 atoms): 1,519 to 1,783 s each on 32 vCPUs (AMD EPYC).", "r²SCAN single points with and without spin, in VASP, 8 runs (112 to 113 atoms): 372 to 929 s each on 16 vCPUs (AMD EPYC, Intel Xeon).", "final PBEsol single point without spin, in VASP, 11 runs (112 to 113 atoms): 243 to 359 s each on 32 vCPUs (AMD EPYC, Intel Xeon).", "final RPBE single point without spin, in VASP, 11 runs (112 to 113 atoms): 297 to 571 s each on 32 vCPUs (AMD EPYC, Intel Xeon).", "r²SCAN relaxation of the glass with its guest taken out, in VASP, 11 runs (112 atoms): 466 to 1,790 s each on 16 vCPUs (AMD EPYC, Intel Xeon).", "r²SCAN single points, saddles and vibrations along the guest's chains of hops, in VASP, 3 runs (113 atoms): 14,336 to 25,011 s each on 32 vCPUs (AMD EPYC).", "the guest in the host's atoms' places, on the learned potential PET-MAD-S 1.6, 3 runs (113 atoms): 1,298 to 2,106 s each on 32 vCPUs (AMD EPYC, Intel Xeon).", "r²SCAN single points of the guest's gas or crystal, in VASP (2 atoms): 526 s on 16 vCPUs (AMD EPYC).", "PBEsol single points of the guest's gas or crystal, in VASP (2 atoms): 488 s on 16 vCPUs (AMD EPYC).", "RPBE single points of the guest's gas or crystal, in VASP (2 atoms): 416 s on 16 vCPUs (AMD EPYC)."]}